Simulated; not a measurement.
{"formula": "CaAg6F8", "space_group": "R-3", "property": "vacancy", "of": {"defect": "Ca vacancy", "charge": 0}, "method": {"name": "r²SCAN supercell, relaxed in a fixed cell", "program": "dft", "known_error": "In 25 pure metals the vacancy's energy was 0.3 eV from the measured one on average and up to 1.1 eV off, and five vacancies other than O's in compounds with a gap were 0.2 to 1.1 eV too low; no alloy or metallic compound was checked, and of magnetic compounds only two oxides, whose O vacancies were 0.3 and 0.9 eV too high."}, "notes": ["Only the neutral defect was calculated, though in a crystal with a gap a charged one may cost less.", "The remaining notes are on the crystal's structure and ground state.", "r²SCAN puts Cu's and Ag's filled d levels too high, so such a compound's gap is typically 1 to 2 eV too narrow, and can close."], "values": {"formation_energy_with_its_atom_put_in_its_element_eV": null, "element_as": null, "change_of_net_moment_muB": null}, "structure": {"cell": {"a": 9.761, "c": 7.941}, "sites": [["Ag", "18f", -0.006, 0.2221, 0.3642], ["Ca", "3a", 0, 0, 0], ["F", "6c", 0, 0, 0.3049], ["F", "18f", 0.0472, 0.8031, 0.1074]], "relaxed_in": "r²SCAN", "starting_structure": "a calculated one from the Alexandria database"}, "ground_state": {"method": "r²SCAN", "program": "dft", "energy_above_hull_meV_per_atom": 63, "magnetic_order": "none"}, "notes_on_the_results": {"notes": ["Its energy isn't settled. Of the 57 atoms over 5.1 Å away, it moves 41 by more than the 0.5 Å that is allowed. The largest such move is F's 1.88 Å, so the supercell may be too small for it, or the crystal unstable. The crystal itself has a lower form, into which the defect lets it relax. With the atom put back, the supercell of 90 atoms relaxes to 19 meV per atom under the crystal, or 1.73 eV in all. There F has moved furthest, by 2.32 Å, and to within 0.1 Å the space group is P1. In a supercell of 90 atoms that repeats every 11.6 Å, the calculation gave 9.41 eV for the vacancy, against fcc Ca (space group Fm-3m). The vacancy is set against the supercell relaxed without it, which lies 1.73 eV under the undistorted crystal. A lone vacancy's energy in this crystal may be very different, so nothing here counts as a value. A learned potential (PET-OMat) finds the crystal itself ready to distort, as DFT does, so DFT started from the undistorted crystal. There was no general search for other minima, and one may be lower. Four further starting structures for DFT had a new bond between two of the vacancy's anions. One of those gave the lowest form, though those anions moved apart again. Its lead over the other forms may include the crystal's own gain."]}, "run_times": {"this_property": ["The learned potential PET-OMat, relaxations of a supercell with a vacancy (89 atoms, 1 defect position): 4.9 min on 16 vCPUs (AMD EPYC).", "r²SCAN relaxation in a fixed cell, 11 runs (8 k-points): from 1.8 min (89 atoms, 18 steps) to 6.6 min (89 atoms, 30 steps) on 16 vCPUs, summing to 49 min.", "r²SCAN single point, 21 runs: from 43 s (89 atoms, 8 k-points, spin-polarised) to 3.4 min (89 atoms, 3×3×3 k-mesh, spin-polarised) on 16 vCPUs (AMD EPYC), summing to 32 min.", "r²SCAN single point, 2 runs (15 atoms): 9 s (48 k-points) and 21 s (162 k-points) on 4 vCPUs (AMD EPYC).", "Together these used 23 vCPU-hours.", "Its runs, timed or not, include those on the perfect crystal, but not any shared ones behind its element's energy."]}}